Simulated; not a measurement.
{"formula": "Cs2MgPu2Se6", "space_group": "C2/m", "property": "electric field gradients and quadrupole couplings", "method": {"name": "r²SCAN+rVV10", "program": "dft", "known_error": "In our tests on 74 crystals, none a known magnet or with a U, 83 quadrupole couplings lay typically 10% from the measured ones, but small ones can be far off, and in four salts with nearly degenerate d orbitals Fe's Mössbauer splittings were mostly 1.6 to 3 times too large."}, "notes": ["The gradients are for atoms at rest. Vzz is the tensor's principal value of largest size. A coupling is the size of eQVzz/h, for the isotope's tabulated quadrupole moment Q (Stone, IAEA, INDC(NDS)-0833, 2021). A site's number counts its element's sites in the structure's order.", "Spin–orbit coupling is left out, which can move the gradients at and beside Pu. In our tests it moved some heavy elements' by next to nothing, and Bi's in Bi₂Se₃ by over half.", "The gradients are those of the magnetic state, whose order, uneven filling of the orbitals or slight distortion can give a site a gradient or an asymmetry that the structure's symmetry forbids. Where it makes a site's atoms differ, the largest is given. An NQR line leaves out the hyperfine field of that order, which would split it.", "The remaining notes are on the crystal's structure and ground state.", "A partly filled 5f shell has several states in r²SCAN, and a calculation can end in one that is up to 0.1 eV per atom above the lowest, with another gap and another ranking of the magnetic orders.", "r²SCAN puts the filled 5f levels of plutonium too high and the empty ones too low, so the real gap may be much wider than r²SCAN's.", "With spin–orbit coupling a gap in r²SCAN+rVV10 is usually too narrow, so it needn't be nearer the real one than the gap without.", "r²SCAN+rVV10 can choose the wrong magnetic order, or give one to a crystal that really has none."], "caution": "Some of these results are doubtful; see the notes after them.", "values": {"sites": {"Cs": {"Vzz_1e21_V_per_m2": -12.2, "asymmetry": 0.01, "isotope": "133Cs", "quadrupole_coupling_size_MHz": 1.01, "highest_NQR_line_MHz": 0.217}, "Mg": {"Vzz_1e21_V_per_m2": 0.102, "asymmetry": 0.86, "Vzz_axis": "along c", "isotope": "25Mg", "quadrupole_coupling_size_MHz": 0.491, "highest_NQR_line_MHz": 0.133}, "Pu": {"Vzz_1e21_V_per_m2": null}, "Se1": {"Vzz_1e21_V_per_m2": 1.56, "asymmetry": 0.99}, "Se2": {"Vzz_1e21_V_per_m2": -1.88, "asymmetry": 0.54}}}, "structure": {"cell": {"a": 7.196, "b": 12.161, "c": 8.746, "beta": 104.98}, "sites": [["Cs", "4g", 0, 0.1673, 0], ["Mg", "2c", 0, 0, 0.5], ["Pu", "4h", 0, 0.3334, 0.5], ["Se", "4i", 0.27, 0, 0.3188], ["Se", "8j", 0.2261, 0.1655, 0.6797]], "relaxed_in": "r²SCAN+rVV10", "starting_structure": "a calculated one from the Alexandria database"}, "ground_state": {"method": "r²SCAN+rVV10", "program": "dft", "energy_above_hull_meV_per_atom": 58, "magnetic_order": "ferromagnetic", "kind_of_order_is_decided_in_this_method": false}, "notes_on_the_results": {"notes": ["In 10²¹ V/m², Vzz comes out as −19.6 (asymmetry 0.66) at Pu. That isn't given as a value, since the f shell may be partly filled, and this calculation can't be relied on for which of its orbitals are filled.", "Where the asymmetry is near 1, Vzz's sign and axis say little.", "The remaining notes are on the crystal's structure and ground state.", "The ground state's moments on plutonium are the spins alone, without the orbital moments that spin–orbit coupling brings. The real moments on plutonium, and their order, may be quite different, or they may vanish.", "The magnetic order is undecided, since the lowest states are too close to rank with confidence."]}, "run_times": {"this_property": ["r²SCAN+rVV10 single point with electric field gradients (11 atoms, 144 k-points, spin-polarised): 2.5 min on 16 vCPUs (Intel Xeon)."]}}